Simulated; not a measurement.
{"formula": "YSc3(BO3)4", "space_group": "R32", "property": "large polarons", "method": {"name": "r²SCAN, by Fröhlich's model and Feynman's solution of it, from the band masses, the Born charges and the vibrations at Γ", "program": "dft", "known_error": "In our tests on six simple semiconductors and halides, the electrons' coupling lay within 20% of the value that follows from measurements in five (listed by Devreese, arXiv:cond-mat/0004497) and was half of it in CuCl (whose measured phonon we took from memory), and holes, edges of d or f bands and compounds of Pb, Bi or Po weren't tested."}, "notes": ["Masses are in electron masses, at the polar phonons' energy from each band edge, and α is the Fröhlich coupling. The model leaves out short-range forces, which can trap a carrier whatever its α.", "Here k is in the reciprocal vectors of the cell that is given.", "The remaining notes are on the crystal's structure and ground state.", "The gap in r²SCAN is typically 20 to 30% too narrow, by our tests."], "caution": "Some of these results are doubtful; see the notes after them.", "values": {"electron_frohlich_coupling": 8.49, "electron_polaron_binding_meV": null, "electron_polaron_mass_m_e": null, "hole_frohlich_coupling": 5.76, "hole_polaron_binding_meV": null, "hole_polaron_mass_m_e": null, "mean_longitudinal_polar_phonon_meV": 70}, "structure": {"cell": {"a": 9.745, "c": 7.873}, "sites": [["Y", "3a", 0, 0, 0], ["Sc", "9d", 0.5451, 0, 0], ["B", "3b", 0, 0, 0.5], ["B", "9e", 0.4544, 0, 0.5], ["O", "9e", 0.5948, 0, 0.5], ["O", "9e", 0.8593, 0, 0.5], ["O", "18f", 0.0166, 0.2054, 0.1755]], "relaxed_in": "r²SCAN", "starting_structure": "a calculated one from the Alexandria database"}, "ground_state": {"method": "r²SCAN", "program": "dft", "energy_above_hull_meV_per_atom": 18, "magnetic_order": "none"}, "notes_on_the_results": {"notes": ["ε∞ is 3.44 and ε₀ is 12.4, and 1/ε∞ − 1/ε₀, as a mean over directions, is 0.210. The longitudinal polar modes that screen most lie between 32 and 174 meV. One mean stands for them only roughly.", "Electrons, at a point near k = (0, 1, 0.09): the conductivity mass is 6.7, and α uses ⟨√m⟩² = 7.5. Summed over the polar modes, α is 8.49, and with a mean phonon of 71 meV the length √(ħ/2mω) is 2.7 Å. The polaron is bound by 744 meV, and its mass is 810. With the band's anisotropy, the coupling is taken to add to the polaron's mass as α = 10.14 would in a round band. By direction and band, the masses run from about 3.1 to 12 or more, so one mass stands for them only roughly. The polaron's binding and mass count as no value, since so strongly coupled a carrier may well trap itself and hop, which a large polaron's model doesn't describe.", "Holes, at Γ: the conductivity mass is 3.3, and α uses ⟨√m⟩² = 3.4. Summed over the polar modes, α is 5.76, and with a mean phonon of 70 meV the length √(ħ/2mω) is 4.0 Å. The polaron is bound by 446 meV, and its mass is 21. The polaron's binding and mass count as no value, since so strongly coupled a carrier may well trap itself and hop, which a large polaron's model doesn't describe."]}, "run_times": {"this_property": ["r²SCAN DFPT Γ-point phonons, permittivity and Born charges with their ground state (20 atoms, 54 k-points, further k-points of its own for the field's response): 43 s on 16 vCPUs (Intel Xeon).", "r²SCAN single point with band energies, 2 runs (20 atoms, 54 k-points): 15 s (bands at 71 k-points) and 16 s (bands at 56 k-points) on 16 vCPUs (Intel Xeon).", "r²SCAN single point with band energies, 3 runs (20 atoms, 54 k-points): from 8 s (bands at 1 k-point) to 20 s (bands at 11 k-points) on 4 vCPUs (Intel Xeon), summing to 38 s.", "Together these used 22 vCPU-minutes."]}}